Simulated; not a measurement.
{"formula": "SnS2", "space_group": "P-3m1", "property": "the formation energy and the cohesive energy", "method": {"name": "the RPA on formation and cohesion, starting from the crystal as relaxed in r²SCAN+rVV10", "program": "VASP 6.6.1", "as_run": ["VASP calculated the energy by the RPA, with exact exchange, on r²SCAN's orbitals, for the structure that r²SCAN+rVV10 relaxed, and moved no atom."], "by_quantity": ["formation energy: RPA; from white Sn", "cohesive energy: RPA"], "in_general": "Exact exchange plus correlation in the random-phase approximation (RPA), on r²SCAN's orbitals, for the relaxed crystal, its elements and most free atoms, without vibrations. It takes metals and magnets. In our tests it missed 41 measured formation enthalpies by 0.05 eV per atom on average, and r²SCAN by 0.07. Twelve light insulators' cohesive energies were 0.1 to 0.4 eV per atom below the measurements in Goldzak et al. (2022). VASP gives the exchange and correlation energies. In a second check, our DFT code repeats them for the crystal and most elements, but no free atom. Our own scripts combine and extrapolate runs with several cutoffs, k-meshes, boxes and frozen cores.", "caveats": ["The error is judged from the changes with the k-mesh and from tests against a second program. The cohesive energy's error also has an allowance for the free atoms, which is largest, and partly a guess, for an open d shell. Both errors leave out the RPA's own error.", "The RPA's orbitals, r²SCAN's and not PBEsol's, were chosen here partly because they matched measured energies and volumes slightly better, in tests that may have included this crystal."]}, "notes": ["VASP calculated the energy by the RPA, with exact exchange, on r²SCAN's orbitals, for the structure that r²SCAN+rVV10 relaxed, and moved no atom.", "The error is judged from the changes with the k-mesh and from tests against a second program. The cohesive energy's error also has an allowance for the free atoms, which is largest, and partly a guess, for an open d shell. Both errors leave out the RPA's own error. Between two forms of one formula the elements cancel, which usually leaves an error of 0.01 to 0.025 eV per atom. The calculations went as far as 64 k-points for SnS₂."], "structure": {"cell": {"a": 3.661, "c": 5.965}, "sites": [["Sn", "1a", 0, 0, 0], ["S", "2d", "1/3", "2/3", 0.2455]], "relaxed_in": "r²SCAN+rVV10", "starting_structure": "a measured one from the Crystallography Open Database"}, "values": {"formation_energy_by_the_RPA_in_eV_per_atom": "-0.55 (from white Sn)", "cohesive_energy_by_the_RPA_in_eV_per_atom": 3.46}, "notes_on_the_results": {"notes": ["Formation energy by the RPA: −0.55 ± 0.03 eV per atom, from white Sn (space group I4_1/amd) and orthorhombic S₈ (space group Fddd), whose energies were found beforehand. That form of S is over our size limit for this set-up of the RPA, so its energy is taken as that of rhombohedral S₆ (space group R-3), less the 40 meV per atom by which r²SCAN+rVV10 puts that above it. Solid Sn and S are as r²SCAN+rVV10 relaxed them.", "r²SCAN+rVV10 itself gives a formation energy of −0.521 eV per atom, from grey Sn (space group Fd-3m).", "Cohesive energy by the RPA: 3.46 ± 0.05 eV per atom, from free atoms, without zero-point motion. For comparison, it gives 3.28 for white Sn and 2.73 for orthorhombic S₈, in eV per atom.", "r²SCAN+rVV10 itself gives a cohesive energy of 3.73 eV per atom. All of these leave out spin–orbit coupling, which lowers a free atom of Sn, whose shell is open. That alone would make a measured cohesive energy lower, by up to about 0.12 eV per atom."], "on_the_method": {"uncertainty_of_the_calculation": {"formation energy": "0.03 eV per atom", "cohesive energy": "0.05 eV per atom"}}}, "run_times": {"this_calculation": ["Choice of k-meshes: 1 s on 4 vCPUs (AMD EPYC).", "VASP, r²SCAN ground state, 4 runs (3 atoms): from 12 s (32 k-points) to 29 s (864 k-points) on 16 vCPUs (AMD EPYC), summing to 81 s.", "VASP, RPA@r²SCAN total energy with its ground state (3 atoms, 32 k-points, 400 eV cutoff, all bands, 267 eV response cutoff): 3.4 min on 16 vCPUs (AMD EPYC).", "VASP, EXX@r²SCAN energy with its ground state, 2 runs (3 atoms, 18 k-points): 18 to 19 s each on 16 vCPUs (AMD EPYC).", "VASP, RPA@r²SCAN total energy at reduced cutoffs with its ground state, 2 runs (3 atoms, 320 eV cutoff, bands to 220 eV, 150 eV response cutoff): 41 s (32 k-points) and 2.7 min (4×4×4 k-mesh) on 16 vCPUs.", "Together these used 2.3 vCPU-hours."]}}